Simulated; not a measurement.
{"formula": "MgCuAg14", "space_group": "Amm2", "property": "electric field gradients and quadrupole couplings", "method": {"name": "r²SCAN", "program": "dft", "known_error": "In our tests on 74 crystals, 83 quadrupole couplings of various elements lay typically 10% from the measured ones, and within 25% four times in five, though small ones can be far off."}, "notes": ["The gradients are for atoms at rest. Vzz is the tensor's principal value of largest size. A coupling is the size of eQVzz/h, for the isotope's tabulated quadrupole moment Q (Stone, IAEA, INDC(NDS)-0833, 2021). A site's number counts its element's sites in the structure's order."], "caution": "Some of these results are doubtful; see the notes after them.", "values": {"sites": {"Mg": {"Vzz_1e21_V_per_m2": null}, "Cu": {"Vzz_1e21_V_per_m2": 1.77, "asymmetry": 0.52, "Vzz_axis": "along b (towards a neighbouring Mg)", "isotope": "63Cu", "quadrupole_coupling_size_MHz": 9.41, "highest_NQR_line_MHz": 4.91}, "Ag1": {"Vzz_1e21_V_per_m2": 1.15, "asymmetry": 0.18}, "Ag2": {"Vzz_1e21_V_per_m2": 0.53, "asymmetry": 0.71}, "Ag3": {"Vzz_1e21_V_per_m2": null}, "Ag4": {"Vzz_1e21_V_per_m2": 1.77, "asymmetry": 0.22}, "Ag5": {"Vzz_1e21_V_per_m2": 3.73, "asymmetry": 0.35}, "Ag6": {"Vzz_1e21_V_per_m2": -0.37, "asymmetry": 0.27}, "Ag7": {"Vzz_1e21_V_per_m2": 1.99, "asymmetry": 0.2}}}, "structure": {"cell": {"a": 9.416, "b": 5.782, "c": 9.994}, "sites": [["Mg", "2a", 0, 0, 0], ["Cu", "2a", 0, 0, 0.4976], ["Ag", "2b", 0.5, 0, 0.3339], ["Ag", "2b", 0.5, 0, 0.833], ["Ag", "4c", 0.2441, 0, 0.6641], ["Ag", "4c", 0.2511, 0, 0.1657], ["Ag", "4d", 0, 0.2481, 0.249], ["Ag", "4e", 0.5, 0.2488, 0.5826], ["Ag", "8f", 0.2446, 0.2481, 0.4171]], "relaxed_in": "r²SCAN", "starting_structure": "a calculated one from the Alexandria database"}, "ground_state": {"method": "r²SCAN", "program": "dft", "energy_above_hull_meV_per_atom": 30, "magnetic_order": "none"}, "notes_on_the_results": {"notes": ["In 10²¹ V/m², Vzz comes out as −0.15 (asymmetry 0.81) at Mg and +0.22 (asymmetry 0.79) at Ag3. That isn't given as a value, since it changes much with the k-points.", "At Cu, a coarser mesh of k-points changes the gradient by 21%.", "By Löwdin's projections, Cu's d orbitals hold 9.86 electrons, and dxy + dx²−y² − (dxz + dyz)/2 − dz² is 0.00, with z along the axis of Vzz. These counts move charge from anions to cations, so they compare only between sites with like neighbours, and to about 0.03 electron. A positive imbalance makes Vzz more positive, but uneven p orbitals, which aren't counted, often outweigh it.", "At Ag1, Ag2, Ag4, Ag5, Ag6 and Ag7, a coarser mesh of k-points may change the gradient by up to a quarter, or by 0.04 × 10²¹ V/m² where it is small.", "Where the asymmetry is near 1, Vzz's sign and axis say little."]}, "run_times": {"this_property": ["r²SCAN single point with electric field gradients, 2 runs (16 atoms): 19 s (336 k-points) and 65 s (847 k-points) on 16 vCPUs.", "r²SCAN single point (16 atoms, 768 k-points): 2.3 min on 16 vCPUs (Intel Xeon).", "Together these used 59 vCPU-minutes."]}}